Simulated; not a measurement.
{"formula": "Rh2As", "space_group": "Fm-3m", "property": "shifts of the vibrations at Γ with pressure", "method": {"name": "harmonic modes at Γ, from force constants by perturbation theory in r²SCAN, in cells with 2% less and more volume, with the shape and atoms relaxed", "program": "The DFT code, with our own scripts for the modes and their slopes", "known_error": "In our only test on a metal, Sb, the slope was nearly twice the measured one, while in 14 insulators without moments, half of 62 measured slopes, all under 10 cm⁻¹ per GPa, were met within 0.4."}, "notes": ["A Grüneisen parameter is −d ln ν/d ln V, and a slope is that times the frequency over the bulk modulus, both at zero pressure and 0 K.", "In our tests on 20 non-magnetic metals in r²SCAN, 1.5 times the k-points along each axis changed the highest line's Grüneisen parameter by 3% or less in 18, and by 10 and 14% in the other two.", "In our tests, two codes' Grüneisen parameters differed by up to 0.15 for lines above 170 cm⁻¹, and mostly by up to 0.4 for those from 90 to 150, and none under 90 was compared.", "The k-points can move a metal's low modes far: in our tests a denser mesh raised one by half in one metal, and made a large imaginary one real in another."], "caution": "Some of these results are doubtful; see the notes after them.", "values": {"highest_mode_slope_cm-1_per_GPa": 2.6, "highest_mode_gruneisen_parameter": 2.28, "least_gruneisen_parameter_of_modes_from_50_cm-1": 2.15, "modes": [{"frequency_cm-1": 220, "symmetry": "T2g", "allowed_in": "Raman", "gruneisen_parameter": 2.15, "slope_cm-1_per_GPa": 2.2, "kinetic_energy_and_motion": "Rh 100%"}, {"frequency_cm-1": 243, "symmetry": "T1u", "allowed_in": "infrared", "gruneisen_parameter": 2.28, "slope_cm-1_per_GPa": 2.6, "kinetic_energy_and_motion": "As 73%, Rh 27%; stretches Rh–As"}], "bulk_modulus_GPa": 210}, "structure": {"cell": {"a": 5.692}, "sites": [["Rh", "8c", 0.25, 0.25, 0.25], ["As", "4a", 0, 0, 0]], "relaxed_in": "r²SCAN", "starting_structure": "a calculated one from the Materials Project"}, "ground_state": {"method": "r²SCAN", "program": "dft", "energy_above_hull_meV_per_atom": 0, "magnetic_order": "none"}, "notes_on_the_results": {"notes": ["If it's really a metal, free electrons largely hide the infrared lines.", "A separate calculation of its harmonic spectrum, by frozen waves, found no imaginary mode at its own wavevectors."]}, "run_times": {"this_property": ["r²SCAN relaxation in a fixed cell, 3 runs (3 atoms, 17×17×17 k-mesh, 1 step): 11 to 12 s each on 4 vCPUs (AMD EPYC), summing to 34 s.", "r²SCAN DFPT Γ-point phonons with their ground state, 3 runs (3 atoms, 16×16×16 k-mesh): 76 to 95 s each on 16 vCPUs (AMD EPYC), summing to 4.2 min.", "Together these used 70 vCPU-minutes."]}}